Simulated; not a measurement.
{"formula": "NbO(PO4)", "space_group": "P4/n", "property": "dielectric response", "method": {"name": "r²SCAN perturbation theory, at 0 K", "program": "dft", "known_error": "In our tests against measurements, in r²SCAN, electronic permittivities under 5, in transition metals' compounds, were typically 10% off (4 crystals), and static ones under 20 were 4% off (85, mostly measured at room temperature)."}, "notes": ["The indices and the reflectance, at normal incidence, hold well below the gap and above the vibrations, and the polarisability is by Clausius and Mossotti's relation. A single permittivity is a mean over directions, and the single index and the reflectance follow from the mean electronic permittivity. The principal indices are listed lowest first, and the birefringence is their spread.", "Tensors have x along a and y in the plane of a and b, and a Born tensor is that of the atom at its site's listed position, with a row for each direction of the field. An element's sites are numbered in the structure's order.", "The listed frequencies are harmonic, at Γ and transverse, with each degenerate set given once. Stability away from Γ wasn't calculated.", "The remaining notes are on the crystal's structure and ground state.", "In a wide-gap oxide of Ti, V, Nb, Ta, Mo or W, the gap in r²SCAN is typically 0 to 15% below the measured edge of absorption, by our tests."], "structure": {"origin_choice": 2, "cell": {"a": 6.419, "c": 4.103}, "sites": [["Nb", "2c", 0.25, 0.25, 0.2813], ["P", "2a", 0.25, 0.75, 0], ["O", "2c", 0.25, 0.25, 0.7098], ["O", "8g", 0.0561, 0.7302, 0.786]], "relaxed_in": "r²SCAN", "starting_structure": "a measured one from the Crystallography Open Database"}, "values": {"static_permittivity": 11.1, "electronic_permittivity": 3.81, "ionic_permittivity": 7.29, "refractive_index": 1.95, "principal_refractive_indices": [1.933, 1.962, 1.962], "birefringence": 0.029, "reflectance_below_the_gap": 0.104, "electronic_polarisability_Å3_per_formula_unit": 9.77, "static_permittivity_tensor": [[13.1, 0, 0], [0, 13.1, 0], [0, 0, 7.11]], "electronic_permittivity_tensor": [[3.85, 0, 0], [0, 3.85, 0], [0, 0, 3.74]], "born_charges_e": [{"site": "Nb", "mean": 6.26, "tensor": [[6.3, -0.23, 0], [0.23, 6.3, 0], [0, 0, 6.19]]}, {"site": "P", "mean": 4.93, "tensor": [[5.58, 0.34, 0], [-0.34, 5.58, 0], [0, 0, 3.64]]}, {"site": "O1", "mean": -2.09, "tensor": [[-0.88, 0.02, 0], [-0.02, -0.88, 0], [0, 0, -4.5]]}, {"site": "O2", "mean": -2.28, "tensor": [[-4.2, 0, -1.14], [0.07, -1.3, -0.01], [-0.72, -0.03, -1.33]]}], "infrared_active_frequencies_cm-1": [227, 253, 284, 341, 371, 580, 616, 765, 1009, 1171], "permittivity_that_each_adds": [0.65, 0.32, 1.69, 2.73, 0.01, 0.04, 0.17, 0.55, 1.06, 0.08], "other_optical_frequencies_cm-1": [68, 109, 158, 174, 201, 281, 283, 371, 445, 453, 463, 600, 603, 766, 985, 1013, 1080, 1105], "highest_polar_longitudinal_frequency_cm-1": 1227}, "ground_state": {"method": "r²SCAN", "program": "dft", "energy_above_hull_meV_per_atom": 0, "magnetic_order": "none"}, "notes_on_the_results": {"notes": ["Of the 7.29 that the ions add to the mean permittivity, 2.73 comes from the vibration at 341 cm⁻¹ (kinetic energy 81% O and 18% Nb), 1.69 from that at 284 cm⁻¹ (84% O and 15% Nb) and 1.06 from that at 1009 cm⁻¹ (61% O and 38% P). The lowest vibration that adds 0.1 or more is at 227 cm⁻¹ (86% O), and adds 0.65. The polar vibrations' mean frequency, weighted by what each adds and taken over inverse squares, is 336 cm⁻¹.", "The lowest optical vibration's kinetic energy is 98% O, and the highest one's 73% O and 27% P.", "The structure's symmetry forbids piezoelectricity."]}, "run_times": {"this_property": ["r²SCAN DFPT Γ-point phonons, permittivity and Born charges with their ground state (14 atoms, 54 k-points, 54-point k-mesh for the density and further k-points of its own for the field's response): 21 s on 16 vCPUs (AMD EPYC)."]}}